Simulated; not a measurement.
{"formula": "Nd2Cu2O5", "space_group": "Pbam", "property": "electronic permittivity and Born charges", "method": {"name": "HSE06 perturbation theory, with the ions held, on the structure from r²SCAN, in its magnetic order", "program": "our DFT code", "known_error": "In our tests of HSE06 on 15 magnetic insulators, beside four in which it gave no value or didn't finish, the electronic permittivity was typically 6% from the measured one, and no crystal's mean error was much over 10%, except in two compounds of Eu, whose values were 20 and 51% too high, but no tested crystal had 4f in the core."}, "notes": ["The indices and the reflectance, at normal incidence, hold well below the gap and above the vibrations, and the polarisability is by Clausius and Mossotti's relation. A single permittivity is a mean over directions, and the single index and the reflectance follow from the mean electronic permittivity. The principal indices are listed lowest first, and the birefringence is their spread.", "Tensors have x along a and y in the plane of a and b, and a Born tensor is that of the atom at its site's listed position, with a row for each direction of the field. An element's sites are numbered in the structure's order.", "The structure's stability wasn't tested in HSE06.", "The remaining notes are on the crystal's structure and ground state.", "Nd is calculated as trivalent, with its 4f electrons held in the core, so their moment and levels are left out. Its PAW file is pslibrary's, regenerated with an added f projector that was set by agreement with VASP.", "r²SCAN can choose the wrong magnetic order, or give one to a crystal that really has none."], "caution": "Some of these results are doubtful; see the notes after them.", "values": {"electronic_permittivity": 5.24, "refractive_index": 2.29, "principal_refractive_indices": [2.231, 2.28, 2.351], "birefringence": 0.12, "reflectance_below_the_gap": 0.153, "electronic_polarisability_Å3_per_formula_unit": 15.0, "electronic_permittivity_tensor": [[5.2, 0, 0], [0, 4.98, 0], [0, 0, 5.53]], "born_charges_e": [{"site": "Nd", "mean": 4.1, "tensor": [[3.95, 0.65, 0], [0.23, 4.17, 0], [0, 0, 4.17]]}, {"site": "Cu", "mean": 1.89, "tensor": [[1.98, 0.38, 0], [0.44, 1.5, 0], [0, 0, 2.2]]}, {"site": "O1", "mean": -2.43, "tensor": [[-2.51, -0.08, 0], [0.34, -2.36, 0], [0, 0, -2.43]]}, {"site": "O2", "mean": -2.29, "tensor": [[-1.91, 0, 0], [-0.04, -2.28, 0], [0, 0, -2.67]]}, {"site": "O3", "mean": -2.49, "tensor": [[-2.77, 0.07, 0], [-0.06, -2.21, 0], [0, 0, -2.48]]}]}, "structure": {"cell": {"a": 5.666, "b": 10.08, "c": 3.769}, "sites": [["Nd", "4g", 0.1505, 0.1491, 0], ["Cu", "4h", 0.1902, 0.4053, 0.5], ["O", "2b", 0, 0, 0.5], ["O", "4g", 0.2231, 0.3998, 0], ["O", "4h", 0.0857, 0.7067, 0.5]], "relaxed_in": "r²SCAN", "starting_structure": "a measured one from the Crystallography Open Database"}, "ground_state": {"method": "r²SCAN", "program": "our DFT code", "energy_above_hull_meV_per_atom": 31, "magnetic_order_without_4f_moments": "antiferromagnetic"}, "notes_on_the_results": {"notes": ["Where the gap without exact exchange is narrow or closed, as it is here, HSE06's electronic permittivity can be far off.", "The remaining notes are on the crystal's structure and ground state.", "Another structure of this formula, one from Alexandria in space group C2/m, lies 5 meV per atom below the crystal.", "Without a U, the gap in r²SCAN of a compound with moments on an open d shell can be several times too narrow."]}, "run_times": {"this_property": ["Our DFT code, HSE06 single point (36 atoms, 24 k-points, spin-polarised): 24 min on 16 vCPUs (Intel Xeon).", "Our DFT code, HSE06 DFPT permittivity and Born charges with their ground state (36 atoms, 24 k-points, spin-polarised): 66 min on 32 vCPUs (Intel Xeon).", "Together these used 41 vCPU-hours."]}}